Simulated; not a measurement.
{"formula": "Y2Fe15Co2", "space_group": "R-3m", "property": "magnetic ground state among collinear orders", "method": {"name": "r²SCAN", "program": "dft", "known_error": "On metals of V to Ni other than oxides and halides in our tests, it told rightly whether a magnet has a net moment or is an antiferromagnet in 82 of 96, made strong magnets' net moments 14% too large on average, and gave moments to 13 of 22 that have no magnetic order. Its competing phases and elements may have used any of our builds. Put on one zero, their energies agreed within 0.13 meV per atom in nine of ten, but about one magnetic run in fifty ended in another state."}, "notes": ["The moments are spins alone, and a site's is that within a sphere whose radius is about 0.4 of its atom's shortest bond.", "A label such as Fe1 counts that element's sites, in the structure's order.", "Moments that are too large can reverse the polarisation's sign, as they do in iron.", "r²SCAN puts the magnetic metals Cr, Fe and Co too low in energy beside many of their compounds, so one that has been made can seem unstable, most of all where that element is among its competing phases.", "In our tests r²SCAN made most magnetic metals' net moments too large, a few by over half. A weak moment can be several times too large, and even a large one may not be real."], "caution": "Some of these results are doubtful; see the notes after them.", "values": {"magnetic_order": "ferromagnetic", "kind_of_order_is_decided_in_this_method": true, "net_moment_μB_per_formula_unit": 41.83, "magnetisation_T": 1.88, "site_moments_μB": {"Y": -0.37, "Fe1": 2.68, "Fe2": 2.84, "Fe3": 2.8, "Co": 2.05}, "spin_polarisation_at_fermi_level_percent": -45, "list_of_orders": [{"order": "parallel spins", "energy_meV_per_magnetic_atom": 0}, {"order": "spins opposed in none of the Co–Co pairs at 2.31 Å, all of the Fe1–Fe2 pairs at 2.44 Å, all of the Fe1–Fe3 pairs at 2.44 Å and all of the Co–Fe1 pairs at 2.62 Å", "energy_meV_per_magnetic_atom": 216}, {"order": "spins opposed in all of the Co–Co pairs at 2.31 Å, half of the Fe1–Fe2 pairs at 2.44 Å, none of the Fe1–Fe3 pairs at 2.44 Å and none of the Co–Fe1 pairs at 2.62 Å", "energy_meV_per_magnetic_atom": 225}]}, "structure": {"cell": {"a": 8.501, "c": 12.458}, "sites": [["Y", "6c", 0, 0, 0.3387], ["Fe", "9d", 0.5, 0, 0.5], ["Fe", "18f", 0.2958, 0, 0], ["Fe", "18h", 0.165, 0.835, 0.1758], ["Co", "6c", 0, 0, 0.0928]], "relaxed_in": "r²SCAN", "starting_structure": "a calculated one from the Alexandria database"}, "ground_state": {"method": "r²SCAN", "program": "dft", "energy_above_hull_meV_per_atom": 65}, "notes_on_the_results": {"notes": ["By their coarse meshes of k-points, the list's energies can be several meV off.", "The polarisation is averaged over about 0.1 eV, and is negative since it favours the minority spin.", "The opposed moments on Y are too small to count in the order's name, and over 0.5 μB they would make it ferrimagnetic.", "This is the lowest state found from 16 collinear starts. The list's distances and energies, per Fe or Co atom, are from rougher runs with fewer k-points, on the structure relaxed from parallel spins. With the two compared states relaxed and with the full k-points, the best other state (spins opposed in all of the Co–Co pairs at 2.31 Å, half of Fe1–Fe2 at 2.44 Å, none of Fe1–Fe3 at 2.44 Å and none of Co–Fe1 at 2.62 Å) lies 187 meV per Fe or Co atom higher. The list leaves out further states, from +265 up."]}}